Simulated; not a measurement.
{"film": "amorphous In–Zn oxide (In:Zn = 1:2)", "defect": "one H in an oxygen vacancy", "method": "Plane-wave PAW DFT in VASP 6.6.1, with the potentials In_d, Ga_d_GW, Zn, O and H, at 450 eV, in a periodic amorphous cell of about 72 metal atoms, made self-consistent at the one k-point (¼, ¼, ¼). Each run begins with a rough one in PBEsol, which in a charged cell gives a BRMIX warning, as it starts from neutral atoms. Every run is a single point at a structure that r²SCAN relaxed in our DFT code, in a cell that a learned potential had quenched. A defect's structure is a minimum from a search about one site. It needn't be the lowest there, nor its charge the stable one. The cell has one defect for about 100 O, and a uniform background cancels any charge. Its O are matched to the perfect film's by the least movement, which also names any vacant site, and a distance from the defect is from the nearest of that site and its H. r²SCAN and LAK are meta-GGAs, and HSE06 is a screened hybrid. A shift is a core electron's binding energy, as XPS sees it, less its element's mean in the perfect cell. An initial-state shift has no hole, and is that of the depth of r²SCAN's 1s level, for the metals too. A shift with the hole comes from the cost in total energy of taking an electron from one atom's O 1s, In 3d, Ga 2p or Zn 2p shell and out of the cell, while the valence electrons relax, without spin, and the atoms and the other core electrons are held. That cost less the 1s level's depth is set against its mean over eight O, or two atoms of that metal, drawn at random from the perfect cell, and the difference is added to the initial-state shift. A defect's cell is aligned with the perfect one on the levels of the half of the atoms that lie furthest from the defect. The atoms described are any hydroxyl's O, the nearest metal to any H on metal and, where electrons are trapped, the nearby metal or pair of metals whose spheres gain most s electrons in r²SCAN. Beside an H, those must also match the metals that hold the electrons in our DFT code. If that leaves no O or no metal, the most changed one is added, which is that within 4 Å whose 1s level the defect moves most, up or down. In, Ga and Zn count as bonded to O within 2.65, 2.35 and 2.5 Å, and to H within 2.45, 2.2 and 2.25, and H to O within 1.3.", "film's_making": "The film is modelled by 7 cubic, periodic and stoichiometric cells of 156 atoms, with no surface and no hydrogen of their own. A learned potential cooled each from a melt, at 10 K/ps from 1,900 to 700 K, at no pressure. 1 more of this film's cells was dropped for beginning to crystallise. r²SCAN relaxed the cells to zero pressure, though a cube keeps a shear stress of about 1 GPa, and aged them: it put a vacancy (neutral, and +2) or a proton at each O, or a hydride beside each metal atom, relaxed, undid that and relaxed again, and kept any form that was over 0.04 eV lower with no O–O or metal–metal bond. A wider search can still find lower ones. A sputtered or ALD film isn't made so, and its structure may differ.", "known_errors": "An initial-state shift can have the wrong sign beside a defect: in our first 450 or so defects, r²SCAN's hole added 0.4 to 1.0 eV at a hydroxyl, and took 0.3 to 1.0 eV from a metal with trapped electrons, 0.2 ± 0.1 from a hydride's metal and 0.1 ± 0.2 from an O beside a vacancy. Beside a charged defect that was alone, with no free carriers, the shifts would be roughly 0.2 eV higher for each positive charge and lower for each negative one, which can be 100% of them, and that isn't added. The few drawn atoms leave the zero of the shifts with a hole unsure by about 0.04 eV, or 8% of a shift of 0.5 eV. In five defects' cells, a cutoff of 600 eV or four k-points moved r²SCAN's shifts by at most 0.01 eV, or 2% of their mean size. Between gases, such shifts were within about 5% of those of PySCF with all electrons, though each metal had only two or three gases. No larger cell was tried, and no second code has repeated a film.", "lab_check": "Against hydroxyls' measured O 1s shifts in eight crystalline hydroxides and oxyhydroxides, r²SCAN's were 14% (0.16 eV) off on average, mostly too small, which passes our bar of 25%. LAK's and HSE06's were 12% off. In amorphous InGaZnO₄, ZnGa₂O₄ and ZnAl₂O₄, seven separations of O 1s from a metal's line, less the same in that metal's own oxide, were 92% (0.23 eV) off in r²SCAN, which misses that bar, though the sources themselves scatter by 0.1 to 0.3 eV. The shifts of metal–metal bonds in GaSe and InSe had the right sign and were 33% too small, but are too few for a test. No shift at a vacancy or a hydride was checked.", "series": "XPS shifts: single H atoms in oxygen vacancies in amorphous In–Zn oxide (In:Zn = 1:2)", "cell": {"name": "cell 5, site 74", "atoms_with_no_defect": "In24 Zn48 O84", "side_Å": 12.48, "film's_density_g/cm³": 6.17}, "charge": "−1", "hydrogen_is": "H on metal", "metals_about_the_vacant_site_in_the_perfect_film": "InZn3", "atoms_within_4_Å_of_the_defect_or_described_below,_by_their_numbers_in_this_cell,_xyz_in_Å": "the vacant site: -0.87 -0.34 2.32; H 155: 0.00 0.00 0.00; In 5: -2.07 -0.14 1.33; Zn 45: 0.58 -0.78 1.35; Zn 70: -0.15 0.88 3.50; Zn 62: -1.19 -1.89 3.71; In 11: -0.33 2.01 -1.22; O 140: 0.84 -1.72 3.24; O 108: -0.61 0.27 -2.48; O 147: 2.30 0.21 1.28; O 148: -2.13 1.60 0.06; O 153: -2.44 -0.46 4.49; Zn 39: 2.62 -0.01 -0.59; O 77: 1.75 1.49 -1.48; Zn 53: -1.74 -1.19 -1.74; O 75: 0.49 -2.70 0.77; O 146: -2.27 -1.81 0.03; O 99: -1.35 2.36 3.51; O 104: 1.95 -1.37 -1.81; Zn 42: 0.75 -2.76 -1.11; Zn 26: 1.75 2.21 1.42; Zn 40: 1.22 0.10 -2.94; O 83: 0.25 3.14 0.51; O 137: -3.96 0.47 2.13; In 12: -3.22 1.52 3.88; O 112: 0.28 0.43 5.41; Zn 31: -1.36 -3.38 0.91; O 91: -1.88 -3.57 2.79; O 128: 1.39 2.15 3.34; In 8: 1.88 -0.67 4.72; In 1: -1.64 3.21 1.46; Zn 47: 1.52 -3.32 2.30; O 116: -0.88 -3.04 -2.14", "about_this_form": ["A wider search in r²SCAN has since found a lower form at this site and charge.", "In r²SCAN this form's highest filled level lies over the conduction edge or within 0.3 eV of it, so in a larger cell the band may take its electrons.", "Its H is bonded as at charge +1, and metals nearby trap the two further electrons. Except in Ga-rich films with no In, such forms nearly always lie over their site's form at +1 in HSE06, even with the Fermi level at the conduction edge."], "atoms": [{"line": "O 1s of atom 140", "is": "the most changed O within 4 Å", "neighbours_(and_how_many_O_each_metal_has)": "Zn at 1.98 Å (4 O), Zn at 2.09 Å (4 O), In at 2.10 Å (4 O), Zn at 2.13 Å (3 O)", "from_the_defect_Å": 2.38, "in_the_perfect_film": "Zn at 1.94 Å (4 O), Zn at 2.06 Å (4 O), In at 2.08 Å (4 O), Zn at 2.35 Å (5 O)", "moved_from_there_Å": 0.39, "initial-state_shift_in_r²SCAN_eV": 0.28, "of_which_the_change_from_the_perfect_film_eV": 0.31, "shift_with_the_hole_eV": {"r²SCAN": 0.06, "LAK": 0.02, "HSE06": 0.07}}, {"line": "Zn 2p of atom 45", "is": "the nearest metal to an H on metal", "neighbours": "O at 1.98, 2.01 and 2.13 Å; H at 1.66 Å; nearest metal In at 2.72 Å", "from_the_defect_Å": 1.66, "in_the_perfect_film": "O at 1.90, 1.92, 1.94 and 2.06 Å; nearest metal Zn at 2.66 Å", "moved_from_there_Å": 0.41, "initial-state_shift_in_r²SCAN_eV": 0.76, "of_which_the_change_from_the_perfect_film_eV": 0.63, "shift_with_the_hole_eV": {"r²SCAN": -0.01, "LAK": -0.08, "HSE06": -0.07}}, {"line": "In 3d of atom 5", "is": "a metal with a share of the trapped electrons", "neighbours": "O at 2.13, 2.14 and 2.16 Å; nearest metal Zn at 2.72 Å", "from_the_defect_Å": 1.57, "in_the_perfect_film": "O at 2.05, 2.05, 2.08 and 2.10 Å; nearest metal Zn at 3.16 Å", "moved_from_there_Å": 0.53, "s_electrons_gained_in_r²SCAN": 0.1, "initial-state_shift_in_r²SCAN_eV": 0.42, "of_which_the_change_from_the_perfect_film_eV": 0.03, "shift_with_the_hole_eV": {"r²SCAN": -0.23, "LAK": -0.26, "HSE06": -0.24}}], "other_atoms_within_4_Å": {"columns": "the atom (and its neighbours), its distance from the defect in Å, its initial-state shift in r²SCAN, and the change in that from the perfect film, in eV", "rows": ["Zn 70 (3 O, was 4 O) 1.84 0.72 0.70", "Zn 62 (4 O, was 5 O) 2.11 0.52 0.36", "In 11 (5 O and 1 H, was 6 O) 2.37 0.24 -0.21", "O 108 (InZn3) 2.57 -0.18 -0.09", "O 147 (Zn4) 2.64 0.19 -0.29", "O 148 (In4) 2.66 -0.07 -0.29", "O 153 (InZn3) 2.68 0.13 0.18", "Zn 39 (4 O) 2.69 -0.16 -0.12", "O 77 (In2Zn2) 2.73 -0.07 -0.12", "Zn 53 (4 O) 2.73 0.14 -0.11", "O 75 (Zn4) 2.85 -0.07 -0.27", "O 146 (InZn3) 2.90 0.16 -0.30", "O 99 (In2Zn2) 2.99 0.03 0.15", "O 104 (Zn4) 2.99 0.16 -0.13", "Zn 42 (4 O) 3.07 -0.23 -0.11", "Zn 26 (4 O) 3.15 -0.36 -0.08", "Zn 40 (4 O) 3.19 0.08 -0.14", "O 83 (In2Zn) 3.19 -0.07 -0.28", "O 137 (In3Zn) 3.20 -0.05 -0.28", "In 12 (5 O) 3.38 0.24 0.09", "O 112 (In2Zn2) 3.38 0.28 -0.10", "Zn 31 (4 O) 3.39 0.08 -0.07", "O 91 (In2Zn2) 3.42 -0.06 0.02", "O 128 (Zn4) 3.51 -0.21 0.05", "In 8 (4 O) 3.66 0.32 0.17", "In 1 (6 O) 3.73 -0.27 -0.06", "Zn 47 (4 O) 3.82 0.15 0.15", "O 116 (Zn4) 3.82 0.30 -0.10"]}, "initial-state_shifts_in_r²SCAN_of_the_cell's_83_O": {"mean_change_from_the_perfect_film_of_the_16_within_4_Å_eV": -0.1, "greatest_eV": {"here": 0.77, "at_the_same_sites_in_the_perfect_film": 0.74}, "number_over_+0.8_eV": {"here": 0, "at_the_same_sites_in_the_perfect_film": 0}}, "rough_addition_to_the_shifts_beside_the_defect_if_it_were_alone,_with_no_background_or_free_carriers,_as_a_point_charge_in_the_film's_calculated_static_permittivity_eV": -0.19, "mean_seconds_for_one_hole_on_16_vCPUs,_with_the_last_two_starting_from_r²SCAN's_orbitals": {"the start in PBEsol": 209, "r²SCAN": 348, "LAK": 500, "HSE06": 2036}, "run_times": ["r²SCAN ground state, with core levels and field gradients, in VASP, 2 runs (156 atoms): 573 to 590 s each on 16 vCPUs (AMD EPYC).", "single points with a core hole in r²SCAN, then LAK, then HSE06, in VASP, 3 runs (156 atoms): 2,802 to 3,516 s each on 16 vCPUs (AMD EPYC, Intel Xeon).", "LAK ground state, with core levels and field gradients, in VASP (156 atoms): 677 s on 16 vCPUs (AMD EPYC).", "HSE06 ground state, with core levels and field gradients, in VASP (156 atoms): 2,674 s on 16 vCPUs (AMD EPYC)."]}